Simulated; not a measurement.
{"formula": "FeAs2O", "space_group": "Pmc2_1", "property": "electronic permittivity and Born charges", "method": {"name": "HSE06 perturbation theory, with the ions held, on the structure from r²SCAN+rVV10, in its magnetic order", "program": "dft", "known_error": "In our tests of HSE06 on 15 magnetic insulators, beside four in which it gave no value or didn't finish, the electronic permittivity was typically 6% from the measured one, and no crystal's mean error was much over 10%, except in two compounds of Eu, whose values were 20 and 51% too high, but no tested crystal was made of layers or chains."}, "notes": ["The indices and the reflectance, at normal incidence, hold well below the gap and above the vibrations, and the polarisability is by Clausius and Mossotti's relation. A single permittivity is a mean over directions, and the single index and the reflectance follow from the mean electronic permittivity. The principal indices are listed lowest first, and the birefringence is their spread.", "Tensors have x along a and y in the plane of a and b, and a Born tensor is that of the atom at its site's listed position, with a row for each direction of the field. An element's sites are numbered in the structure's order.", "The structure's stability wasn't tested in HSE06.", "The remaining notes are on the crystal's structure and ground state.", "Without a U, the gap in r²SCAN+rVV10 of a compound with moments on an open d shell can be several times too narrow.", "r²SCAN+rVV10 can choose the wrong magnetic order, or give one to a crystal that really has none."], "caution": "Some of these results are doubtful; see the notes after them.", "values": {"electronic_permittivity": 7.78, "refractive_index": 2.79, "principal_refractive_indices": [2.504, 2.763, 3.073], "birefringence": 0.57, "reflectance_below_the_gap": 0.223, "electronic_polarisability_Å3_per_formula_unit": 12.6, "electronic_permittivity_tensor": [[9.44, 0, 0], [0, 6.27, 0], [0, 0, 7.63]], "born_charges_e": [{"site": "Fe", "mean": 1.99, "tensor": [[2.48, 0, 0], [0, 1.37, 0.14], [0, -0.2, 2.12]]}, {"site": "As1", "mean": -0.81, "tensor": [[-0.63, 0, 0], [0, -1.03, 0.16], [0, -0.23, -0.78]]}, {"site": "As2", "mean": 1.26, "tensor": [[0.73, 0, 0], [0, 0.94, -0.36], [0, -0.86, 2.12]]}, {"site": "O", "mean": -2.44, "tensor": [[-2.58, 0, 0], [0, -1.29, 0.12], [0, 1.31, -3.46]]}]}, "structure": {"cell": {"a": 3.502, "b": 7.397, "c": 5.887}, "sites": [["Fe", "2a", 0, 0.1706, 0], ["As", "2a", 0, 0.1649, 0.4225], ["As", "2b", 0.5, 0.3431, 0.6026], ["O", "2b", 0.5, 0.2324, 0.8877]], "relaxed_in": "r²SCAN+rVV10", "starting_structure": "a calculated one from the Open Quantum Materials Database"}, "ground_state": {"method": "r²SCAN+rVV10", "program": "dft", "energy_above_hull_meV_per_atom": 327, "magnetic_order": "antiferromagnetic"}, "notes_on_the_results": {"notes": ["Those differ slightly, which adds to the error of any difference between the runs, and can by itself fail a check.", "The field's first k-mesh was too coarse, so HSE06's response is from a finer one.", "Light that passes straight through the layers has indices of 2.763 and 3.073, which differ by 0.310.", "Where the gap without exact exchange is narrow or closed, as it is here, HSE06's electronic permittivity can be far off.", "The remaining notes are on the crystal's structure and ground state.", "In a separate calculation of its elastic constants at 0 K, a strain lowered the structure's energy, so it came out mechanically unstable. These values are for it undistorted."]}, "run_times": {"this_property": ["HSE06 single point (16 atoms, 36 k-points, spin-polarised): 90 s on 16 vCPUs (Intel Xeon).", "HSE06 DFPT permittivity and Born charges with their ground state (16 atoms, 36 k-points, spin-polarised): 78 min on 32 vCPUs (Intel Xeon).", "PBEsol+U single point, 5 runs (16 atoms, spin-polarised): from 5 s (16 k-points, light settings) to 62 s (120 k-points) on 4 vCPUs, summing to 1.9 min.", "PBEsol+U search for the lowest filling of the orbitals, 2 runs (16 atoms, 12 k-points, spin-polarised, light settings): 24 to 39 s each on 4 vCPUs.", "PBEsol+U single point with band energies, 3 runs (16 atoms, 120 k-points, spin-polarised): from 14 s (bands at 23 k-points) to 35 s (bands at 96 k-points) on 16 vCPUs (Intel Xeon), summing to 70 s.", "HSE06 DFPT permittivity and Born charges with their ground state (16 atoms, 150 k-points, further k-points of its own for the field's response, spin-polarised): 47 min on 32 vCPUs (Intel Xeon).", "Together these used 68 vCPU-hours."]}}